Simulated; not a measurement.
{"formula": "C11H10ClNO2S", "space_group": "P-1", "property": "band gap", "method": {"name": "HSE06, without phonons or spin–orbit coupling, but for the values that name the coupling", "program": "dft", "known_error": "In our tests on crystals of molecules or rare-gas atoms, HSE06's gap was 2 to 4.6 eV narrower than our G₀W₀'s and 3.8 narrower than one measured band gap, though 0.3 above one edge of absorption."}, "notes": ["Coordinates of k are in the reciprocal axes of the conventional cell."], "structure": {"cell": {"a": 5.41, "b": 8.121, "c": 13.042, "alpha": 81.32, "beta": 83.46, "gamma": 80.12}, "sites": [["C", "2i", 0.0236, 0.2673, 0.168], ["C", "2i", 0.0057, 0.7417, 0.942], ["C", "2i", 0.044, 0.777, 0.1479], ["C", "2i", 0.178, 0.1553, 0.898], ["C", "2i", 0.1978, 0.1743, 0.0004], ["C", "2i", 0.1884, 0.0898, 0.5906], ["C", "2i", 0.188, 0.5233, 0.6342], ["C", "2i", 0.1935, 0.6931, 0.6671], ["C", "2i", 0.2285, 0.6744, 0.9879], ["C", "2i", 0.2455, 0.6903, 0.0913], ["C", "2i", 0.4213, 0.7687, 0.6167], ["H", "2i", 0.0208, 0.7746, 0.6439], ["H", "2i", 0.0613, 0.7935, 0.2277], ["H", "2i", 0.0368, 0.4636, 0.6788], ["H", "2i", 0.1661, 0.5382, 0.5513], ["H", "2i", 0.3341, 0.0872, 0.8539], ["H", "2i", 0.3685, 0.1232, 0.0377], ["H", "2i", 0.3872, 0.6127, 0.9421], ["H", "2i", 0.4172, 0.6378, 0.1278], ["H", "2i", 0.4289, 0.7758, 0.5323], ["H", "2i", 0.4058, 0.3049, 0.3552], ["O", "2i", 0.2223, 0.228, 0.2072], ["O", "2i", 0.1967, 0.6797, 0.7781], ["N", "2i", 0.0217, 0.1785, 0.5522], ["S", "2i", 0.4323, 0.9763, 0.6508], ["Cl", "2i", 0.4773, 0.3803, 0.6546]], "relaxed_in": "r²SCAN+rVV10", "starting_structure": "a measured one from the Crystallography Open Database"}, "values": {"band_gap_eV": 4.65, "gap_type": "indirect, but nearly direct", "valence_top_at": "zone-boundary point k = (0.5, 0, 0.5)", "conduction_bottom_at": "zone-boundary point k = (0.5, 0.5, 0)", "least_direct_gap_eV": 4.66, "least_direct_gap_at": "zone-boundary point k = (0.5, 0.5, 0)", "band_gap_with_spin_orbit_eV": 4.65}, "ground_state": {"method": "r²SCAN+rVV10", "program": "dft", "energy_above_hull_meV_per_atom": 278, "band_gap_eV": 3.89, "magnetic_order": "none"}, "notes_on_the_results": {"notes": ["Spin–orbit coupling doesn't change the gap in r²SCAN on this structure, and so is taken not to change HSE06's.", "The remaining notes are on the crystal's structure and ground state.", "Its volume ends 8% smaller than in the measured structure from which it began. The calculation leaves out thermal and zero-point expansion."]}, "run_times": {"this_property": ["HSE06 single point with band energies (52 atoms, 16 k-points, bands at 5 k-points): 24 s on 32 vCPUs (Intel Xeon).", "r²SCAN single point, 2 runs (52 atoms): 7 s (24 k-points) and 29 s (84 k-points) on 16 vCPUs (Intel Xeon).", "r²SCAN single point with band energies, 2 runs (52 atoms, 24 k-points): 19 s (bands at 111 k-points) and 30 s (bands at 46 k-points) on 16 vCPUs (Intel Xeon).", "r²SCAN+SOC single point with band energies (52 atoms, 24 k-points, with a search for the band edges over many further k-points): 32 s on 16 vCPUs (Intel Xeon).", "Together these used 44 vCPU-minutes.", "Of these, the runs added for a study of the band edges with spin–orbit coupling (methods run: r²SCAN, r²SCAN+SOC) used 31 vCPU-minutes.", "A calculation may also rest on runs that weren't added for it."]}}